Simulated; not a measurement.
{"formula": "BaAuIn2Sn", "space_group": "I4mm", "property": "orbital make-up of the electronic states", "method": {"name": "r²SCAN, with Löwdin's projections of the states", "program": "our DFT code", "known_error": "In our tests on 61 crystals, our DFT code and VASP agreed within 0.05 eV on a centre and 1 point on a share nine times in ten, but another choice of orbitals often changes a share by 10 to 60% of itself, and typically moves a centre by 0.1 eV, or by 0.3 for an early metal's d and 0.7 for a metal's p."}, "notes": ["Our DFT code projects the states on free atoms' orbitals, made orthogonal by Löwdin's method, and our own script averages over energy, so counts and shares are approximate.", "A shell's centre is the mean energy of the middle 80% of its filled states, over all its element's atoms, and its marks are the means around their 10% and 90% points. Its count includes its share of the bonds, so a formally empty shell has one too.", "Energies are from the Fermi level, and states are counted down to −12 eV, or −17 for Ba 5p, In 5s, In 5p, Sn 5s and Sn 5p. A shell may have gaps between its marks, so its centre is a mean and needn't be a level. Weight in a distant band can pull a mark far out, and the centre too.", "Densities of states are of both spins, and are converged to about 5%, except beside narrow peaks and in dips. Those at the Fermi level are averaged over about 0.1 eV, so beside a steep edge they take in its tail.", "The rest of the states lies in shells that aren't named, such as most elements' outer s, or in no orbital, as between the atoms. Most metals' empty p shells aren't projected on, so their neighbours' counts and shares take in part of that weight.", "The empty d shell of Ba is projected on for the shares, and not for the counts.", "The d shell of Ba is wide enough to take in part of the neighbours' states, so its weight at the Fermi level can be too high.", "These states are calculated without spin–orbit coupling, which would split Au 5d, Ba 5p, In 5p and Sn 5p."], "values": {"filled_shells": {"Ba 5p": {"electrons_per_atom": 6.0, "centre_eV": -14.0, "lower_mark_eV": -14.1, "upper_mark_eV": -13.7}, "Au 5d": {"electrons_per_atom": 9.6, "centre_eV": -4.88, "lower_mark_eV": -5.8, "upper_mark_eV": -3.8}, "In 5s": {"electrons_per_atom": 1.3, "centre_eV": -5.3, "lower_mark_eV": -8.7, "upper_mark_eV": -1.2}, "In 5p": {"electrons_per_atom": 2.2, "centre_eV": -3.19, "lower_mark_eV": -8.0, "upper_mark_eV": -0.6}, "Sn 5s": {"electrons_per_atom": 1.5, "centre_eV": -7.35, "lower_mark_eV": -9.2, "upper_mark_eV": -3.0}, "Sn 5p": {"electrons_per_atom": 3.1, "centre_eV": -2.59, "lower_mark_eV": -6.4, "upper_mark_eV": -0.6}}, "states_at_the_fermi_level_per_eV_per_atom": 0.33, "mean_states_per_eV_per_atom_in_ranges_from_the_fermi_level": {"−1.5 to 0 eV": 0.44, "−0.3 to 0 eV": 0.38, "0 to 0.3 eV": 0.29, "0 to 1.5 eV": 0.37}, "shares_at_the_fermi_level_percent": {"In 5p": 34, "Sn 5p": 22, "Ba 5d": 20, "In 5s": 11, "Au 5d": 4, "Sn 5s": 1, "the rest": 8}, "states_at_the_fermi_level_per_eV_per_atom_of_its_element": {"Ba 5d": 0.33, "Au 5d": 0.071, "In 5s": 0.092, "In 5p": 0.28, "Sn 5s": 0.015, "Sn 5p": 0.36}}, "structure": {"cell": {"a": 4.826, "c": 12.072}, "sites": [["Ba", "2a", 0, 0, 0], ["Au", "2a", 0, 0, 0.3765], ["In", "4b", 0, 0.5, 0.2582], ["Sn", "2a", 0, 0, 0.6039]], "relaxed_in": "r²SCAN", "starting_structure": "a calculated one from the Open Quantum Materials Database"}, "ground_state": {"method": "r²SCAN", "program": "our DFT code", "energy_above_hull_meV_per_atom": 0, "magnetic_order": "none"}, "notes_on_the_results": {"notes": ["Within 1.5 eV of the Fermi level the density of states, per eV and atom and averaged over about 0.1 eV, is highest (0.73) at the lower end of that range. Within 1.5 eV of the Fermi level it is lowest (0.18) at +0.75 eV."]}, "run_times": {"this_property": ["Our DFT code, r²SCAN single point with density of states, 2 runs (5 atoms, 8×8×8 k-mesh, 15×15×15 k-mesh for the density of states): 61 s each on 4 vCPUs (AMD EPYC).", "Of these, the runs added for the analysis of the shells (methods run: r²SCAN) used 4.1 vCPU-minutes.", "Of these, the runs added for the analysis of the Fermi level (methods run: r²SCAN) used 4.1 vCPU-minutes.", "A calculation may also rest on runs that weren't added for it."]}}